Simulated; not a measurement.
{"formula": "NdRuSi", "space_group": "P4/nmm", "property": "electric field gradients and quadrupole couplings", "method": {"name": "r²SCAN", "program": "our DFT code", "known_error": "In our tests on 74 crystals, 83 quadrupole couplings of various elements lay typically 10% from the measured ones, and within 25% four times in five, though small ones can be far off."}, "notes": ["The gradients are for atoms at rest. Vzz is the tensor's principal value of largest size. A coupling is the size of eQVzz/h, for the isotope's tabulated quadrupole moment Q (Stone, IAEA, INDC(NDS)-0833, 2021).", "In our tests on five metals of lanthanides with 4f in the core, each relaxed in both codes, our DFT code's and VASP's gradients at atoms other than the lanthanide and Pt differed by up to a quarter, and small ones and their asymmetries by more.", "Any hyperfine field from the 4f moments of Nd is left out.", "The remaining notes are on the crystal's structure and ground state.", "Nd is calculated as trivalent, with its 4f electrons held in the core, so their moment and levels are left out. Its PAW file is pslibrary's, regenerated with an added f projector that was set by agreement with VASP."], "caution": "Some of these results are doubtful; see the notes after them.", "structure": {"origin_choice": 2, "cell": {"a": 4.218, "c": 6.95}, "sites": [["Nd", "2c", 0.25, 0.25, 0.3185], ["Ru", "2a", 0.75, 0.25, 0], ["Si", "2c", 0.25, 0.25, 0.8291]], "relaxed_in": "r²SCAN", "starting_structure": "a measured one from the Crystallography Open Database"}, "values": {"sites": {"Nd": {"Vzz_1e21_V_per_m2": null}, "Ru": {"Vzz_1e21_V_per_m2": 5.25, "asymmetry": 0.0, "Vzz_axis": "along c", "isotope": "101Ru", "quadrupole_coupling_size_MHz": 58.4, "highest_NQR_line_MHz": 17.5}, "Si": {"Vzz_1e21_V_per_m2": 0.32, "asymmetry": 0.0}}}, "ground_state": {"method": "r²SCAN", "program": "our DFT code", "energy_above_hull_meV_per_atom": 0, "magnetic_order_without_4f_moments": "none"}, "notes_on_the_results": {"notes": ["In 10²¹ V/m², Vzz comes out as −6.19 (asymmetry 0.00) at Nd. That isn't given as a value, since the 4f electrons are frozen as a round shell, which leaves out their own gradient.", "By Löwdin's projections, Ru's d orbitals hold 7.50 electrons, and dxy + dx²−y² − (dxz + dyz)/2 − dz² is −0.20, with z along the axis of Vzz. These counts move charge from anions to cations, so they compare only between sites with like neighbours, and to about 0.03 electron. A positive imbalance makes Vzz more positive, but uneven p orbitals, which aren't counted, often outweigh it.", "At Si, a coarser mesh of k-points may change the gradient by up to a quarter, or by 0.04 × 10²¹ V/m² where it is small."]}, "run_times": {"this_property": ["Our DFT code, r²SCAN single point with electric field gradients (6 atoms, 3,136 k-points): 9 s on 16 vCPUs (AMD EPYC).", "Our DFT code, r²SCAN single point with electric field gradients (6 atoms, 1,452 k-points): 10 s on 4 vCPUs (AMD EPYC).", "Our DFT code, r²SCAN single point (6 atoms, 720 k-points): 14 s on 4 vCPUs (AMD EPYC).", "Together these used 4.0 vCPU-minutes."]}}